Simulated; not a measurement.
{"formula": "ZnV2O6", "space_group": "C2/m", "property": "a calculation that gave no result", "of": {"calculation": "a core-hole calculation", "settings": {"element": "V", "functional": "hse06"}}, "method": {"name": "a core-hole calculation in HSE06, for the crystal as relaxed in r²SCAN", "program": "dft"}, "notes": ["The remaining notes are on the crystal's structure and ground state.", "A measured crystal that otherwise matches it is reported with a distortion to a lower symmetry, which the calculated one lacks.", "In our tests on thirteen oxides of pentavalent V, the gap in r²SCAN was from 13% narrower than the measured one to 30% wider, and more often wider."], "structure": {"cell": {"a": 9.265, "b": 3.478, "c": 6.632, "beta": 110.34}, "sites": [["Zn", "2a", 0, 0, 0], ["V", "4i", 0.1958, 0, 0.6607], ["O", "4i", 0.0379, 0, 0.7276], ["O", "4i", 0.3059, 0, 0.4325], ["O", "4i", 0.3458, 0, 0.8888]], "relaxed_in": "r²SCAN", "starting_structure": "a calculated one from the Materials Project"}, "ground_state": {"method": "r²SCAN", "program": "dft", "energy_above_hull_meV_per_atom": 4, "magnetic_order": "none"}, "notes_on_the_results": {"notes": ["The DFT code gave no binding energy, since with the hole the supercell's moments or occupations changed by more than it allows for a hole."]}, "run_times": {"this_calculation": ["HSE06 single point (9 atoms, 60 k-points): 8 s on 16 vCPUs (AMD EPYC).", "r²SCAN DFPT permittivity and Born charges with their ground state (9 atoms, 200 k-points, further k-points of its own for the field's response): 6 s on 16 vCPUs (AMD EPYC).", "pydefect, image-charge correction: 2 s on 4 vCPUs (AMD EPYC).", "HSE06 ΔSCF core-level binding energy from a ground state and a spin-polarised core-hole run, with its final state rejected (54 atoms, 9 k-points): 14 min on 16 vCPUs (AMD EPYC).", "Together these used 3.8 vCPU-hours."]}}